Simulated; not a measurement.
{"formula": "RbAlCrF6", "space_group": "Imma", "property": "Bader charges", "method": {"name": "r²SCAN+U (U = 1 eV on Cr), with Bader's analysis of the density", "program": "our DFT code", "known_error": "In our tests on over 100 crystals, our DFT code's and VASP's mean charges of an element differed by 0.01 e in the median, and by about 0.3 e at most, in perchlorates, where our DFT code's match a calculation with all the electrons."}, "notes": ["Sites are numbered by element in the order of the structure's list, and are given only where an element's atoms differ by 0.05 e or more.", "A Bader charge is not an oxidation state: in a salt it's usually smaller, and in an alloy it also counts how the atoms share the space.", "Our own script averages the atoms' charges, and gives any maximum of the density on a bond between two like atoms of a non-metal or metalloid to those atoms.", "The remaining notes are on the crystal's structure and ground state.", "In our tests on five chlorides and bromides, the gap in r²SCAN with a U was up to 1.5 eV too narrow. We have tested no fluoride, whose gap may be several eV too narrow.", "r²SCAN+U can choose the wrong magnetic order, or give one to a crystal that really has none."], "caution": "The crystal's structure or ground state is in some doubt; see the notes after the results.", "structure": {"cell": {"a": 7.098, "b": 7.209, "c": 10.043}, "sites": [["Rb", "4e", 0, 0.25, 0.6488], ["Al", "4a", 0, 0, 0], ["Cr", "4c", 0.25, 0.25, 0.25], ["F", "4e", 0, 0.25, 0.3357], ["F", "4e", 0, 0.25, 0.9869], ["F", "16j", 0.1785, 0.0103, 0.1264]], "relaxed_in": "r²SCAN+U (U = 1 eV on Cr)", "starting_structure": "a calculated one from the Alexandria database"}, "values": {"mean_charges_e": {"Rb": 0.94, "Al": 2.64, "Cr": 1.62, "F": -0.87}, "charges_of_unlike_sites_e": {"F1": -0.79, "F2": -0.91, "F3": -0.88}, "mean_basin_volumes_Å3": {"Rb": 27.7, "Al": 3.0, "Cr": 10.4, "F": 14.4}}, "ground_state": {"method": "r²SCAN+U", "program": "our DFT code", "energy_above_hull_meV_per_atom": 10, "magnetic_order": "ferromagnetic", "kind_of_order_is_decided_in_this_method": false}, "notes_on_the_results": {"notes": ["The remaining notes are on the crystal's structure and ground state.", "The lowest calculated mixture of competing phases rests on the fitted energy of Cr, with which that metal's compounds are usually off by 0.1 eV for each of its atoms, and seldom by over 0.3. Alloys and other metal-rich compounds of Cr are left out in r²SCAN+U, and one of them might lower the mixture.", "The magnetic order is undecided, since the lowest states are too close to rank with confidence.", "The gap depends on the order: in r²SCAN+U and on the same k-points, another state, with opposed spins and no net moment, has a gap that is 0.05 eV wider."]}, "run_times": {"this_property": ["Our DFT code, r²SCAN+U single point with Bader charges (18 atoms, 256 k-points, spin-polarised): 32 s on 16 vCPUs (Intel Xeon)."]}}